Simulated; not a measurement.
{"material": "amorphous Ta₀.₉Hf₀.₁O₂.₄₅ on monolayer MoS₂", "family": "amorphous insulators on monolayer channels", "design": {"channel": "MoS2", "host": "Ta", "guest": "Hf", "share": 0.1, "nitrogen": 0}, "what": "one cell of amorphous Ta₀.₉Hf₀.₁O₂.₄₅", "formula": "Hf3Ta26O71", "method": "Quenched from the melt with the learned potential PET-MAD, which also gave the vibrations, and relaxed with its cell in r²SCAN (our DFT code). The gap with vibrations is from one snapshot, so its difference from the gap at rest is noisy. A gap is at Γ. It passes over one filled level for every 20 anions, and up to as many empty ones that are spread over fewer than ten atoms. The optical permittivity is from r²SCAN in VASP.", "check_against_measurements": {"summary": "This method failed its check, against 20 barriers for holes by photoemission on MoS₂ and WS₂ of one or more layers. A change of insulator was 1.31 eV off (root mean square), where 0.5 was allowed and predicting no change gives 1.28. The values were 1.0 eV off, and the worst, one each of TiO₂ and ZnO, 2.5 eV. Three changes of channel on silica were 0.95 eV off, against 0.57. Six conduction edges by internal photoemission were from 0.4 eV too low to 1.4 eV too high. These figures are from before hydrogen was tethered to the anions in the melt. The channel's gap, which the barrier for electrons subtracts, is unchecked, as are the density, the permittivity and the bonds.", "properties": {}}, "caveats": ["By our own rule, a cell is partly crystallised if its cations' strongest Bragg peak is over half a perfect crystal's. Glassy ones have 0.15 to 0.4 of it, and some lie between.", "The hybrid's gaps of these glasses can miss those of real films by about 2 eV either way. Silica's is 9.9 eV against a measured 8.9 (Afanas'ev and Stesmans, 2000)."], "quench_ps": 14.1, "partly_crystallised": false, "density_g_cm3": 6.54, "optical_permittivity_zz": 3.819, "gap_ev": {"r2scan": 3.907, "hse06": 4.975, "dielectric_dependent_pbe0": 5.853, "dielectric_dependent_pbe0_with_vibrations": 5.679}, "cations": {"Hf": {"anions_around": 5.333, "median_bond_angstrom": 2.032}, "Ta": {"anions_around": 5.385, "median_bond_angstrom": 1.942}}, "largest_force_left_ev_angstrom": 0.059, "structure_from_learned_potential": {"lattice_angstrom": [[11.689, 0.0, 0.0], [0.0, 11.689, 0.0], [0.0, 0.0, 11.689]], "sites_fractional": [["O", 0.283, 0.4839, 0.1777], ["O", 0.1178, 0.7747, 0.0533], ["O", 0.991, 0.3472, 0.3418], ["Hf", 0.0602, 0.1918, 0.33], ["Ta", 0.6477, 0.5023, 0.2631], ["O", 0.7416, 0.6073, 0.5631], ["O", 0.9452, 0.6165, 0.9676], ["Ta", 0.6486, 0.0929, 0.9484], ["O", 0.3585, 0.692, 0.3439], ["O", 0.8634, 0.7847, 0.4459], ["Ta", 0.776, 0.0687, 0.4616], ["O", 0.4354, 0.0264, 0.1126], ["O", 0.6743, 0.6161, 0.8334], ["Ta", 0.066, 0.9109, 0.1704], ["O", 0.7238, 0.1913, 0.8395], ["O", 0.0558, 0.0545, 0.2296], ["O", 0.608, 0.7759, 0.4804], ["O", 0.1983, 0.6001, 0.9435], ["O", 0.6633, 0.044, 0.1022], ["O", 0.9099, 0.4318, 0.5561], ["Ta", 0.5619, 0.0001, 0.2244], ["Ta", 0.5313, 0.288, 0.1525], ["O", 0.3698, 0.799, 0.5261], ["O", 0.9137, 0.548, 0.7554], ["O", 0.4973, 0.8272, 0.7454], ["O", 0.1462, 0.5556, 0.7308], ["O", 0.7513, 0.3684, 0.6971], ["O", 0.8, 0.7801, 0.71], ["Ta", 0.3109, 0.0999, 0.0419], ["O", 0.9174, 0.1026, 0.406], ["Ta", 0.0963, 0.202, 0.8412], ["O", 0.4368, 0.9345, 0.319], ["Ta", 0.2665, 0.4946, 0.8336], ["O", 0.3489, 0.0788, 0.8939], ["Hf", 0.9128, 0.6884, 0.3062], ["Ta", 0.0281, 0.4486, 0.7026], ["Ta", 0.404, 0.947, 0.7968], ["O", 0.4834, 0.4331, 0.2212], ["O", 0.5383, 0.1713, 0.2548], ["Ta", 0.2209, 0.3596, 0.0982], ["O", 0.6765, 0.3655, 0.1759], ["O", 0.3023, 0.3961, 0.9545], ["Ta", 0.529, 0.6747, 0.8009], ["Ta", 0.0564, 0.462, 0.4319], ["Ta", 0.3116, 0.8603, 0.3799], ["Ta", 0.7459, 0.4515, 0.5521], ["O", 0.176, 0.1664, 0.6984], ["O", 0.1867, 0.8553, 0.2761], ["O", 0.8869, 0.0639, 0.7201], ["O", 0.5225, 0.636, 0.6423], ["O", 0.9565, 0.1574, 0.9116], ["O", 0.6063, 0.8441, 0.1863], ["O", 0.5336, 0.5746, 0.3654], ["O", 0.7199, 0.4252, 0.3949], ["O", 0.9661, 0.2835, 0.7324], ["O", 0.5721, 0.2286, 0.006], ["O", 0.7782, 0.9885, 0.9201], ["Ta", 0.3573, 0.5121, 0.3258], ["Ta", 0.6338, 0.7384, 0.0671], ["O", 0.2787, 0.8564, 0.8531], ["O", 0.7694, 0.612, 0.2669], ["Ta", 0.8145, 0.2217, 0.7138], ["O", 0.1621, 0.1884, 0.4609], ["O", 0.1963, 0.5044, 0.3693], ["O", 0.4056, 0.5867, 0.8419], ["O", 0.1672, 0.2577, 0.2118], ["O", 0.5453, 0.0112, 0.8653], ["O", 0.7704, 0.7534, 0.9922], ["O", 0.1813, 0.2095, 0.9811], ["O", 0.939, 0.8398, 0.2292], ["O", 0.1085, 0.0236, 0.8443], ["O", 0.0833, 0.4345, 0.0607], ["O", 0.3464, 0.4151, 0.7054], ["O", 0.5259, 0.7596, 0.9541], ["O", 0.9878, 0.6038, 0.4329], ["O", 0.9921, 0.8363, 0.8415], ["O", 0.2085, 0.9745, 0.0574], ["O", 0.0313, 0.6194, 0.2045], ["Ta", 0.132, 0.8762, 0.9236], ["Ta", 0.0735, 0.5998, 0.0501], ["O", 0.3659, 0.2483, 0.11], ["O", 0.3725, 0.5446, 0.5096], ["O", 0.6735, 0.0292, 0.3463], ["O", 0.7565, 0.9478, 0.5581], ["Ta", 0.925, 0.9985, 0.8644], ["O", 0.1262, 0.3691, 0.8231], ["Ta", 0.4736, 0.6814, 0.493], ["Ta", 0.2611, 0.1214, 0.5692], ["O", 0.358, 0.013, 0.6659], ["Hf", 0.8374, 0.6776, 0.8424], ["O", 0.6105, 0.5921, 0.1203], ["O", 0.3792, 0.3701, 0.4005], ["O", 0.748, 0.191, 0.563], ["O", 0.2553, 0.9848, 0.4688], ["Ta", 0.4174, 0.3892, 0.563], ["O", 0.3818, 0.2232, 0.5647], ["O", 0.9982, 0.9535, 0.0214], ["O", 0.12, 0.4091, 0.5696], ["Ta", 0.7543, 0.7783, 0.555], ["O", 0.5728, 0.4057, 0.5712]]}, "structure_after_r2scan": {"lattice_angstrom": [[11.593, -0.245, -0.12], [-0.245, 11.762, -0.077], [-0.12, -0.077, 11.879]], "sites_fractional": [["O", 0.2815, 0.4813, 0.1815], ["O", 0.1137, 0.7766, 0.0487], ["O", 0.987, 0.3396, 0.3472], ["Hf", 0.0594, 0.1892, 0.327], ["Ta", 0.6479, 0.505, 0.2672], ["O", 0.7464, 0.6029, 0.5615], ["O", 0.9496, 0.6107, 0.9615], ["Ta", 0.6434, 0.1027, 0.9533], ["O", 0.3554, 0.6892, 0.3481], ["O", 0.8858, 0.7737, 0.4532], ["Ta", 0.7745, 0.067, 0.4575], ["O", 0.4369, 0.0333, 0.102], ["O", 0.6768, 0.6205, 0.8279], ["Ta", 0.065, 0.9059, 0.17], ["O", 0.7189, 0.1951, 0.844], ["O", 0.063, 0.0468, 0.2346], ["O", 0.6214, 0.7698, 0.4723], ["O", 0.2062, 0.5998, 0.9497], ["O", 0.6688, 0.0675, 0.108], ["O", 0.9107, 0.4307, 0.556], ["Ta", 0.5617, 0.0072, 0.2158], ["Ta", 0.5287, 0.29, 0.1532], ["O", 0.3858, 0.8098, 0.518], ["O", 0.9134, 0.5486, 0.751], ["O", 0.488, 0.8307, 0.7532], ["O", 0.146, 0.5557, 0.7398], ["O", 0.7531, 0.3615, 0.6945], ["O", 0.8033, 0.7786, 0.7058], ["Ta", 0.3091, 0.1042, 0.0351], ["O", 0.9127, 0.1064, 0.3969], ["Ta", 0.095, 0.2, 0.8354], ["O", 0.4333, 0.9328, 0.303], ["Ta", 0.2678, 0.4939, 0.8381], ["O", 0.3435, 0.0837, 0.8889], ["Hf", 0.9283, 0.6843, 0.3099], ["Ta", 0.026, 0.4468, 0.7041], ["Ta", 0.3962, 0.9495, 0.7967], ["O", 0.4816, 0.4304, 0.2248], ["O", 0.535, 0.1759, 0.254], ["Ta", 0.2163, 0.3593, 0.0958], ["O", 0.6758, 0.3731, 0.1773], ["O", 0.3046, 0.4004, 0.9585], ["Ta", 0.5327, 0.6801, 0.7982], ["Ta", 0.0566, 0.4535, 0.4387], ["Ta", 0.3139, 0.8597, 0.3755], ["Ta", 0.7437, 0.4487, 0.5538], ["O", 0.1691, 0.1591, 0.6943], ["O", 0.1842, 0.848, 0.2732], ["O", 0.8728, 0.0584, 0.73], ["O", 0.527, 0.6502, 0.6401], ["O", 0.9558, 0.1576, 0.9109], ["O", 0.6144, 0.8594, 0.1713], ["O", 0.532, 0.5762, 0.3652], ["O", 0.7082, 0.4218, 0.4008], ["O", 0.9638, 0.2784, 0.7312], ["O", 0.564, 0.2349, 0.0059], ["O", 0.7682, 0.9935, 0.9305], ["Ta", 0.3582, 0.5069, 0.3294], ["Ta", 0.644, 0.7424, 0.0659], ["O", 0.2682, 0.859, 0.8518], ["O", 0.7817, 0.6039, 0.2799], ["Ta", 0.8078, 0.2163, 0.7166], ["O", 0.1609, 0.1843, 0.4588], ["O", 0.1983, 0.488, 0.3736], ["O", 0.4095, 0.5875, 0.8369], ["O", 0.157, 0.26, 0.2057], ["O", 0.5389, 0.0149, 0.8707], ["O", 0.7803, 0.7508, 0.9908], ["O", 0.1809, 0.2108, 0.9759], ["O", 0.9368, 0.8351, 0.2295], ["O", 0.0995, 0.0229, 0.8457], ["O", 0.0808, 0.4329, 0.0557], ["O", 0.3414, 0.4169, 0.7067], ["O", 0.5351, 0.7558, 0.9536], ["O", 0.005, 0.5985, 0.4308], ["O", 0.979, 0.8339, 0.8461], ["O", 0.2058, 0.9777, 0.0548], ["O", 0.0378, 0.6207, 0.1994], ["Ta", 0.1243, 0.8795, 0.9239], ["Ta", 0.0772, 0.5981, 0.0477], ["O", 0.3601, 0.2503, 0.112], ["O", 0.3762, 0.5458, 0.5118], ["O", 0.6626, 0.0304, 0.3476], ["O", 0.774, 0.9409, 0.5433], ["Ta", 0.914, 0.9985, 0.8728], ["O", 0.1282, 0.3667, 0.8206], ["Ta", 0.4776, 0.6858, 0.4903], ["Ta", 0.2582, 0.1177, 0.5678], ["O", 0.3526, 0.0136, 0.6661], ["Hf", 0.8447, 0.6792, 0.8386], ["O", 0.6163, 0.6032, 0.1337], ["O", 0.382, 0.3694, 0.4053], ["O", 0.7451, 0.179, 0.5674], ["O", 0.2609, 0.9845, 0.4627], ["Ta", 0.4134, 0.3932, 0.5683], ["O", 0.3776, 0.225, 0.5684], ["O", 0.993, 0.9526, 0.0239], ["O", 0.1212, 0.4089, 0.5776], ["Ta", 0.7681, 0.7728, 0.5507], ["O", 0.5701, 0.4116, 0.5831]]}, "run_times": ["r²SCAN and HSE06 on the channel in our DFT code, 2 runs (3 to 12 atoms): 8 to 30 s each on 16 vCPUs (AMD EPYC, Intel Xeon).", "melt, quench and vibrations of the glass with PET-MAD, 6 runs (100 atoms): 1,590 to 1,985 s each on 4 vCPUs (AMD EPYC).", "r²SCAN relaxation of the glass in our DFT code, 6 runs (100 atoms): 165 to 435 s each on 16 vCPUs (AMD EPYC, Intel Xeon).", "levels of the glass in our DFT code, once with HSE06 and twice with dielectric-dependent PBE0, 6 runs (100 atoms): 236 to 501 s each on 16 vCPUs (AMD EPYC).", "melt and quench of the film with PET-MAD, 16 runs (119 atoms): 1,357 to 2,271 s each on 4 vCPUs (AMD EPYC, Intel Xeon).", "relaxation of the sheet on the film with PET-MAD and D3, 16 runs (155 atoms): 177 to 1,495 s each on 4 vCPUs (AMD EPYC, Intel Xeon).", "r²SCAN+rVV10 relaxation of the stack in our DFT code, 16 runs (155 atoms): 76 to 214 s each on 16 vCPUs (AMD EPYC, Intel Xeon)."]}